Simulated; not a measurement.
{"formula": "Mg3Cu4", "space_group": "I4/mmm", "property": "electric field gradients and quadrupole couplings", "method": {"name": "r²SCAN", "program": "dft", "known_error": "In our tests on 74 crystals, 83 quadrupole couplings of various elements lay typically 10% from the measured ones, and within 25% four times in five, though small ones can be far off."}, "notes": ["The gradients are for atoms at rest. Vzz is the tensor's principal value of largest size. A coupling is the size of eQVzz/h, for the isotope's tabulated quadrupole moment Q (Stone, IAEA, INDC(NDS)-0833, 2021). A site's number counts its element's sites in the structure's order."], "caution": "Some of these results are doubtful; see the notes after them.", "structure": {"cell": {"a": 3.063, "c": 22.47}, "sites": [["Mg", "2a", 0, 0, 0], ["Mg", "4e", 0, 0, 0.3023], ["Cu", "4e", 0, 0, 0.1259], ["Cu", "4e", 0, 0, 0.4274]], "relaxed_in": "r²SCAN", "starting_structure": "a calculated one from the Alexandria database"}, "values": {"sites": {"Mg1": {"Vzz_1e21_V_per_m2": -0.3, "asymmetry": 0.0, "isotope": "25Mg", "quadrupole_coupling_size_MHz": 1.46, "highest_NQR_line_MHz": 0.437}, "Mg2": {"Vzz_1e21_V_per_m2": -0.03}, "Cu1": {"Vzz_1e21_V_per_m2": 1.76, "asymmetry": 0.0, "Vzz_axis": "along c", "isotope": "63Cu", "quadrupole_coupling_size_MHz": 9.35, "highest_NQR_line_MHz": 4.67}, "Cu2": {"Vzz_1e21_V_per_m2": 1.43, "asymmetry": 0.0, "Vzz_axis": "along c", "isotope": "63Cu", "quadrupole_coupling_size_MHz": 7.6, "highest_NQR_line_MHz": 3.8}}}, "ground_state": {"method": "r²SCAN", "program": "dft", "energy_above_hull_meV_per_atom": 89, "magnetic_order": "none"}, "notes_on_the_results": {"notes": ["By Löwdin's projections, Cu1's d orbitals hold 9.84 electrons, and dxy + dx²−y² − (dxz + dyz)/2 − dz² is 0.00, with z along the axis of Vzz; Cu2's d orbitals hold 9.84 electrons, and dxy + dx²−y² − (dxz + dyz)/2 − dz² is 0.00, with z along the axis of Vzz. These counts move charge from anions to cations, so they compare only between sites with like neighbours, and to about 0.03 electron. A positive imbalance makes Vzz more positive, but uneven p orbitals, which aren't counted, often outweigh it.", "At Mg1 and Mg2, a coarser mesh of k-points may change the gradient by up to a quarter, or by 0.04 × 10²¹ V/m² where it is small.", "At Mg2 the asymmetry comes out as 0.00, and 25Mg's coupling and highest NQR line as 0.163 and 0.049 MHz. Only Vzz is given as a value, and it shows only that the gradient is near zero, since in a metal so small a one may be mostly the k-mesh's noise."]}, "run_times": {"this_property": ["r²SCAN single point with electric field gradients (7 atoms, 3,872 k-points): 26 s on 16 vCPUs (Intel Xeon).", "r²SCAN single point with electric field gradients (7 atoms, 2,048 k-points): 50 s on 4 vCPUs (Intel Xeon).", "r²SCAN single point (7 atoms, 1,024 k-points): 40 s on 4 vCPUs (Intel Xeon).", "Together these used 13 vCPU-minutes."]}}